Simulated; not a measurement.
{"formula": "Cs3LaF7", "space_group": "Cm", "property": "refractive index and optical absorption", "method": {"name": "r²SCAN by independent particles, moved to HSE06's gap, without excitons, local fields, phonons or spin–orbit coupling", "program": "dft", "known_error": "We have no test on magnets, and in our tests on 54 other crystals with direct gaps over 1.2 eV, it missed the refractive index measured below the gap by 3% on average."}, "notes": ["The onsets share the error of HSE06's gap. We have no test on such magnets, and in our tests on 44 magnetic insulators of 3d metals HSE06 missed the measured gap by 0.7 eV on average.", "The remaining notes are on the crystal's structure and ground state.", "Where the moments lie on non-metals, the gap in r²SCAN can be far narrower than a hybrid functional's.", "r²SCAN can choose the wrong magnetic order, or give one to a crystal that really has none."], "caution": "Some of these results are doubtful; see the notes after them.", "values": {"refractive_index_at_long_wavelengths": 1.65, "electronic_permittivity": 2.75, "refractive_index_at_589_nm": 1.39, "refractive_index_at_589_nm_by_polarisation": {"along b": 1.04, "at 18° from a": 1.45, "at 18° from c": 1.65}, "birefringence_at_long_wavelengths": 0.472, "birefringence_at_589_nm": 0.609, "abbe_number": null, "onset_of_direct_absorption_at_1_per_μm_eV": 1.79, "onset_above_band_gap_eV": 0.03, "onset_of_direct_absorption_at_10_per_μm_eV": 1.88, "direct_absorption_at_589_nm_per_μm": 21, "efficiency_of_an_ideal_solar_cell_0.5_μm_thick_by_direct_absorption_percent": 23.6}, "structure": {"cell": {"a": 9.859, "b": 9.025, "c": 7.627, "beta": 125.84}, "sites": [["Cs", "2a", 0, 0, 0], ["Cs", "4b", -0.014, 0.2749, 0.4499], ["La", "2a", 0.4816, 0, 0.9439], ["F", "2a", 0.2421, 0, 0.5582], ["F", "2a", 0.326, 0, 0.084], ["F", "2a", 0.6406, 0, 0.8092], ["F", "4b", 0.1327, 0.313, 0.191], ["F", "4b", 0.3527, 0.2256, 0.7237]], "relaxed_in": "r²SCAN", "starting_structure": "a calculated one from the Alexandria database"}, "ground_state": {"method": "r²SCAN", "program": "dft", "energy_above_hull_meV_per_atom": 72, "magnetic_order": "ferromagnetic", "kind_of_order_is_decided_in_this_method": false}, "notes_on_the_results": {"notes": ["Every transition is moved up by 1.02 eV, which makes the least direct gap 1.76 eV, as in HSE06. That is also its band gap.", "The transition across r²SCAN's least direct gap, at Γ, is forbidden or nearly so: its Kane energy 2|p|²/m is under 0.01 eV. No transition at that point up to 3.0 eV higher has a mean Kane energy of 1 eV.", "Some polarisation reaches 1 per μm at 1.77 eV, but from 4.02 to 6.22 eV none does, and only at 8.03 eV do they all. The first polarisation lies along b and the last along b, 0° apart. In between, the strongest absorption falls back to 0.00 per μm, at 4.13 eV.", "Up to 9 eV, the mean ε₂, smoothed by 0.1 eV, has peaks of 5.2 at 1.9 eV, 0.20 at 3.0 eV and 0.53 at 3.9 eV.", "Light of 589 nm lies above the direct gap, so the index there is the real part of a complex one, which we haven't tested and which can change fast with the wavelength. The mean index doesn't rise from 656 nm to 486, where it is 2.77 and 0.97, so it has no Abbe number.", "The mean indices, the absorption, its onsets and the efficiency are from n and k averaged over the three principal polarisations, whose permittivities are the eigenvalues of the complex tensor. The electronic permittivity is the mean of those eigenvalues in the static limit, and so needn't be the mean index squared. At 589 nm the three polarisations have indices of 1.04, 1.46 and 1.67, and coefficients 4πk/λ of 46, 0.60 and 15 per μm. The principal polarisations aren't all linear here, so their indices differ from those of linear ones, which give the birefringence. The onsets that are given for single polarisations are for linear ones, which needn't be these. Where the polarisations differ much, a real film or powder can be far from their mean, depending on its grains' size and orientation. Strong transitions at lower photon energies push at least one polarisation's ε₁ near or below zero there. Local fields and those transitions' lifetimes would move and weaken that resonance, so the values at this wavelength are only rough.", "Sunlight (AM1.5G) offers 20.8 mA/cm² above the band gap of 1.76 eV, of which a film 500 nm thick on a mirror, with no reflection at its front, absorbs 17.6. With only the radiative loss of a perfect absorber with that gap, a film's efficiency would be 23.6%. That is as uncertain as the absorption near the edge.", "At photon energies where a polarisation has a negative ε₁ and an ε₂ under 0.05, it reflects light and hardly absorbs it, so its k counts as zero in the absorption, the onsets and the efficiency.", "The shift exceeds the gap that it corrects, so the strength of the absorption near the edge is uncertain. Where that absorption is strong, the index is uncertain too, even at long wavelengths. In a magnet one shift for all transitions is crude, and those within an ion's own shell, which colour many such crystals, are missing. r²SCAN misplaces the f levels of La, so the transitions from or to them are unreliable.", "The remaining notes are on the crystal's structure and ground state.", "The crystal's relaxation moved far from the starting structure.", "The magnetic order is undecided, since the lowest states are too close to rank with confidence."]}, "run_times": {"this_property": ["HSE06 single point with band energies (11 atoms, 3×3×3 k-mesh, bands at 8 k-points, spin-polarised): 61 s on 16 vCPUs (Intel Xeon).", "r²SCAN single point with independent-particle optics (11 atoms, 144 k-points, 36-point k-mesh for the optics, 107 bands, k·p interpolation between the k-points, spin-polarised): 60 s on 16 vCPUs (Intel Xeon).", "r²SCAN single point with independent-particle optics (11 atoms, 144 k-points, 1 k-point for the optics, 29 empty bands, spin-polarised): 67 s on 16 vCPUs (Intel Xeon).", "Together these used 50 vCPU-minutes."]}}